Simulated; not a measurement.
{"formula": "SrPt4Bi12", "space_group": "Im-3", "property": "electric field gradients and quadrupole couplings", "method": {"name": "r²SCAN+rVV10", "program": "dft", "known_error": "These runs use's own PAW data, which differ from the ground state's."}, "notes": ["Spin–orbit coupling is left out, which can move the gradients at and beside Pt and Bi. In our tests it moved some heavy elements' by next to nothing, and Bi's in Bi₂Se₃ by over half.", "We haven't compared a gradient at Pt with measurement, so the known error doesn't cover it."], "caution": "Some of these results are doubtful; see the notes after them.", "structure": {"cell": {"a": 9.931}, "sites": [["Sr", "2a", 0, 0, 0], ["Pt", "8c", 0.25, 0.25, 0.25], ["Bi", "24g", 0, 0.1586, 0.3382]], "relaxed_in": "r²SCAN+rVV10", "starting_structure": "a calculated one from the Alexandria database"}, "values": {"sites": {"Sr": {"Vzz_1e21_V_per_m2": 0.0}, "Pt": {"Vzz_1e21_V_per_m2": 1.05, "asymmetry": 0.0}, "Bi": {"Vzz_1e21_V_per_m2": 9.75, "asymmetry": 0.85, "Vzz_axis": "at 65° to its shortest bond (to Pt)", "isotope": "209Bi", "quadrupole_coupling_size_MHz": 99.5, "highest_NQR_line_MHz": 15.6}}}, "ground_state": {"method": "r²SCAN+rVV10", "program": "dft", "energy_above_hull_meV_per_atom": 45, "magnetic_order": "none"}, "notes_on_the_results": {"notes": ["The gradients are for atoms at rest. Vzz is the tensor's principal value of largest size. A coupling is the size of eQVzz/h, for the isotope's tabulated quadrupole moment Q (Stone, IAEA, INDC(NDS)-0833, 2021, and for Bi arXiv:2503.19488).", "By Löwdin's projections in the DFT code, Bi's p orbital along the axis of Vzz holds 1.01 electrons, and the two across it 1.08 each on average. These counts move charge from anions to cations, so they compare only between sites with like neighbours, and to about 0.03 electron. In our tests an imbalance of under 0.2 electron followed the gradient poorly.", "The gradient at Pt is what is left of large parts that cancel.", "At Pt, a coarser mesh of k-points may change the gradient by up to a quarter, or by 0.04 × 10²¹ V/m² where it is small.", "Where the asymmetry is near 1, Vzz's sign and axis say little."]}, "run_times": {"this_property": ["r²SCAN+rVV10 single point with electric field gradients (17 atoms, 8×8×8 k-mesh): 46 s on 4 vCPUs (Intel Xeon).", "r²SCAN+rVV10 single point with electric field gradients on a coarser k-mesh as a check (17 atoms, 6×6×6 k-mesh): 18 s on 4 vCPUs (Intel Xeon).", "r²SCAN+rVV10 single point (17 atoms, 6×6×6 k-mesh): 15 s on 16 vCPUs (AMD EPYC).", "Together these used 8.3 vCPU-minutes."]}}